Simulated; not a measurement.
{"formula": "Hf3N4", "space_group": "I-43d", "property": "piezoelectric response", "method": {"name": "r²SCAN, from the Berry phases and stresses of strained cells, the Born charges and the vibrations at Γ, at 0 K", "program": "dft", "known_error": "In our tests of r²SCAN on three crystals like wurtzite, d₃₃ was 2 to 20% from the measured one, and a soft crystal's coefficients, or those whose electrons' and atoms' parts largely cancel, can be much further off."}, "notes": ["The coefficients are the independent ones of one domain, in Voigt's notation, with x along a and y in the plane of a and b. e is for a held strain, and d for a free crystal.", "The values leave out spin–orbit coupling.", "The remaining notes are on the crystal's structure and ground state.", "The measured crystal that matches it was made under high pressure, and may be only metastable at normal pressure.", "A real form can lie above another if it is made at high pressure or temperature. DFT can also misrank two forms, as r²SCAN puts rutile above anatase, and hcp Co above bcc.", "The gap in r²SCAN is typically 20 to 30% too narrow, by our tests.", "With spin–orbit coupling a gap in r²SCAN is usually too narrow, so it needn't be nearer the real one than the gap without."], "caution": "The crystal's structure or ground state is in some doubt; see the notes after the results.", "structure": {"cell": {"a": 6.707}, "sites": [["Hf", "12a", 0.375, 0, 0.25], ["N", "16c", 0.065, 0.065, 0.065]], "relaxed_in": "r²SCAN", "starting_structure": "a measured one from the Crystallography Open Database"}, "values": {"largest_longitudinal_e_C_per_m2": 1.25, "largest_longitudinal_d_pC_per_N": 5.9, "largest_shear_d_pC_per_N": 10.2, "size_of_hydrostatic_d_pC_per_N": 0.0, "largest_longitudinal_g_mV_m_per_N": 15.8, "largest_thickness_coupling_k2_percent": 1.2, "largest_shear_thickness_coupling_k2_percent": 3.0, "largest_clamped_film_e31f_C_per_m2": 1.32, "largest_harvesting_figure_GPa": 4.8, "e_C_per_m2": {"e14": -1.08}, "d_pC_per_N": {"d14": -10.2}, "elastic_constants_GPa": {"C11": 405, "C12": 125, "C44": 106}}, "ground_state": {"method": "r²SCAN", "program": "dft", "energy_above_hull_meV_per_atom": 87, "magnetic_order": "none"}, "notes_on_the_results": {"notes": ["The longitudinal e is largest in size along [111], at −1.25 C/m². Of that, −0.28 comes from the electrons with the atoms held, and −0.97 from the atoms' shifts, to which the vibration at 319 cm⁻¹ (79% N and 21% Hf, by kinetic energy) gives −0.85.", "A plate's most nearly longitudinal thickness vibration has a coupling k² of up to 1.2%, with the plate's normal along [111]. Along it, the static permittivity with the cell held is 41.0, and the stiffness against stretching is 360 GPa. A shear thickness vibration's k² is up to 3.0%, with the normal along [110].", "In a film that its substrate holds in the plane, the transverse coefficient e₃₁,f, which is the charge on its faces for a stretch in the plane, is up to 1.32 C/m² in size, with the film's normal along (x, y, z) = (0.41, 0.41, 0.81). The harvesting figure e₃₁,f²/ε is up to 4.8 GPa, with the normal along (x, y, z) = (0.41, 0.41, 0.81), where the film's relative permittivity is 41.6.", "In size, the largest longitudinal d is 5.9 pC/N, along [111]. The largest voltage coefficient g of a plate with electrodes on its faces, which is d over the free crystal's permittivity, both along its normal, is 15.8 mV m/N, along [111]. The largest shear coefficient of any cut is 10.2 pC/N in size, with the field along [001], and the shear in the plane normal to the field. The crystal isn't polar, so an equal pressure on all sides gives no polarisation.", "The remaining notes are on the crystal's structure and ground state.", "The crystal lies 87 meV per atom above another structure of this formula, one from OQMD in space group C2/m."]}, "run_times": {"this_property": ["r²SCAN DFPT Γ-point phonons, permittivity and Born charges with their ground state (14 atoms, 6×6×6 k-mesh, 8×8×8 k-mesh for the field's response in a reduced basis): 4.4 min on 16 vCPUs (AMD EPYC).", "r²SCAN single point with Berry-phase polarisation, 3 runs (14 atoms, 6×6×6 k-mesh): 55 to 98 s each on 4 vCPUs (AMD EPYC), summing to 4.2 min.", "Together these used 87 vCPU-minutes."]}}